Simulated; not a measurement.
{"formula": "La3Mn2Sn7", "space_group": "Cmmm", "property": "electric field gradients and quadrupole couplings", "method": {"name": "r²SCAN", "program": "dft", "known_error": "In our tests on 74 crystals, none a known magnet or with a U, 83 quadrupole couplings lay typically 10% from the measured ones, but small ones can be far off, and in four salts with nearly degenerate d orbitals Fe's Mössbauer splittings were mostly 1.6 to 3 times too large."}, "notes": ["The gradients are for atoms at rest. Vzz is the tensor's principal value of largest size. A coupling is the size of eQVzz/h, for the isotope's tabulated quadrupole moment Q (Stone, IAEA, INDC(NDS)-0833, 2021). A site's number counts its element's sites in the structure's order.", "Spin–orbit coupling is left out, which can move the gradients at and beside Sn. In our tests it moved some heavy elements' by next to nothing, and Bi's in Bi₂Se₃ by over half.", "The gradients are those of the magnetic state, whose order, uneven filling of the orbitals or slight distortion can give a site a gradient or an asymmetry that the structure's symmetry forbids. Where it makes a site's atoms differ, the largest is given. An NQR line leaves out the hyperfine field of that order, which would split it.", "The remaining notes are on the crystal's structure and ground state.", "r²SCAN puts grey tin, the reference for Sn, about 0.1 eV per atom too far below white tin, the metal (against the real difference in Mehl et al., arXiv:2010.07168). So a metal's formation energy can be about 0.1 eV too high for each Sn atom, as our fit to measured intermetallics also finds, with a wide scatter. That changes its energy above the hull only where elemental Sn is a competing phase.", "r²SCAN can give a metal moments that are too large, or that the real one lacks, and can choose the wrong order."], "caution": "The crystal's structure or ground state is in some doubt; see the notes after the results.", "values": {"sites": {"La1": {"Vzz_1e21_V_per_m2": -2.83, "asymmetry": 0.03, "isotope": "139La", "quadrupole_coupling_size_MHz": 14.1, "highest_NQR_line_MHz": 3.02}, "La2": {"Vzz_1e21_V_per_m2": -1.11, "asymmetry": 0.11, "isotope": "139La", "quadrupole_coupling_size_MHz": 5.54, "highest_NQR_line_MHz": 1.19}, "Mn": {"Vzz_1e21_V_per_m2": 0.68, "asymmetry": 0.14, "Vzz_axis": "towards a neighbouring Sn", "isotope": "55Mn", "quadrupole_coupling_size_MHz": 5.44, "highest_NQR_line_MHz": 1.63}, "Sn1": {"Vzz_1e21_V_per_m2": 22.8, "asymmetry": 0.06}, "Sn2": {"Vzz_1e21_V_per_m2": 14.4, "asymmetry": 0.35}, "Sn3": {"Vzz_1e21_V_per_m2": 23.2, "asymmetry": 0.03}, "Sn4": {"Vzz_1e21_V_per_m2": 22.9, "asymmetry": 0.01}}}, "structure": {"cell": {"a": 4.735, "b": 28.35, "c": 4.745}, "sites": [["La", "2a", 0, 0, 0], ["La", "4j", 0, 0.3171, 0.5], ["Mn", "4i", 0, 0.128, 0], ["Sn", "2c", 0.5, 0, 0.5], ["Sn", "4i", 0, 0.2208, 0], ["Sn", "4i", 0, 0.4132, 0], ["Sn", "4j", 0, 0.0866, 0.5]], "relaxed_in": "r²SCAN", "starting_structure": "a guess, made by putting other elements into another crystal's structure, and relaxing or resizing it with learned potentials"}, "ground_state": {"method": "r²SCAN", "program": "dft", "energy_above_hull_meV_per_atom": 46, "magnetic_order": "antiferromagnetic"}, "notes_on_the_results": {"notes": ["By Löwdin's projections, Mn's d orbitals hold 5.69 electrons, and dxy + dx²−y² − (dxz + dyz)/2 − dz² is +0.05, with z along the axis of Vzz. These counts move charge from anions to cations, so they compare only between sites with like neighbours, and to about 0.03 electron. A positive imbalance makes Vzz more positive, but uneven p orbitals, which aren't counted, often outweigh it.", "At La1, La2, Sn1, Sn2, Sn3 and Sn4, a coarser mesh of k-points may change the gradient by up to a quarter, or by 0.04 × 10²¹ V/m² where it is small.", "The remaining notes are on the crystal's structure and ground state.", "In its magnetic order, a distortion strains the crystal by up to 0.3% and shifts atoms by up to 0.02 Å, which is averaged out in the structure that is given."]}, "run_times": {"this_property": ["r²SCAN single point with electric field gradients, 2 runs (24 atoms, spin-polarised): 57 s (180 k-points) and 2.0 min (384 k-points) on 16 vCPUs (AMD EPYC).", "r²SCAN single point (24 atoms, 180 k-points, spin-polarised): 2.1 min on 16 vCPUs (Intel Xeon).", "Together these used 80 vCPU-minutes."]}}